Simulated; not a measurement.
{"formula": "Na2ClF", "space_group": "P4/nmm", "property": "Bader charges", "method": {"name": "r²SCAN, with Bader's analysis of the density", "program": "our DFT code", "known_error": "In our tests on over 100 crystals, our DFT code's and VASP's mean charges of an element differed by 0.01 e in the median, and by about 0.3 e at most, in perchlorates, where our DFT code's match a calculation with all the electrons."}, "notes": ["A Bader charge is not an oxidation state: in a salt it's usually smaller, and in an alloy it also counts how the atoms share the space.", "Our own script averages the atoms' charges, and gives any maximum of the density on a bond between two like atoms of a non-metal or metalloid to those atoms.", "The remaining notes are on the crystal's structure and ground state.", "The gap of a halide in r²SCAN is typically 25 to 35% too narrow, by our tests."], "structure": {"origin_choice": 2, "cell": {"a": 4.159, "c": 8.354}, "sites": [["Na", "2a", 0.75, 0.25, 0], ["Na", "2c", 0.25, 0.25, 0.3475], ["Cl", "2c", 0.25, 0.25, 0.6754], ["F", "2c", 0.25, 0.25, 0.0855]], "relaxed_in": "r²SCAN", "starting_structure": "a calculated one from the Alexandria database"}, "values": {"mean_charges_e": {"Na": 0.89, "Cl": -0.89, "F": -0.89}, "mean_basin_volumes_Å3": {"Na": 8.9, "Cl": 37.9, "F": 16.5}}, "ground_state": {"method": "r²SCAN", "program": "our DFT code", "energy_above_hull_meV_per_atom": 51, "magnetic_order": "none"}, "run_times": {"this_property": ["Our DFT code, r²SCAN single point with Bader charges (8 atoms, 294 k-points): 10 s on 4 vCPUs (Intel Xeon)."]}}